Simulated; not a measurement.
{"material": "amorphous SiO₂/largely crystalline HfO₂ with an oxide layer of 75% Mo and 25% Tc", "family": "dipole layers between amorphous silica and largely crystalline hafnia", "design": {"dopant": "Tc", "codopant": "Mo", "share": 75}, "added_cations_1e14_per_cm2": {"Mo": 5.44, "Tc": 1.81}, "method": "Learned potentials made this structure. NEP89 quenched the two films, and PET-MAD relaxed them, and then, with every mass set to 25 u, melted the middle of the stack at 5000 K, held it at 3200 K for 4.5 ps, cooled it to 1400 K in 9 ps and then to 100 K, and relaxed it. r²SCAN at 500 eV (PAW, Γ point, dipole correction) then relaxed it for up to 12 steps, towards 0.12 eV/Å. Atoms tagged 0 stayed where the potentials put them, and those tagged 2 moved as one body. The undoped stacks' and crystalline oxides' values were calculated beforehand in the DFT code, with the same PAW files. A threshold shift is the vacuum step of a blank, which is the same stack with a layer of HfO₂, less this stack's. In trials with Tc alone, no chain of bonds joined the silica to the hafnia in 8 of 11 cells. The shift of such a cell is that of two separate faces with the oxide between them, and not of a bonded gate stack.", "check_against_measurements": "This method missed its check: for six elements, differences between mean shifts were 0.32 V off, where 0.25 was allowed and predicting no change gives 0.44. That supports a large change's direction, and not its size. The other quantities are unchecked. No measured shift was compared for Mo. No measured shift was compared for Tc.", "limits": "There is no silicon channel, gate metal or fixed charge, and the layer was put at the interface by hand. The potentials have no explicit long-range electrostatics. PET-MAD's energies favour large dipoles more than r²SCAN's do, so it probably exaggerates differences between layers. The slab's free faces can set its gap. The melt's height is fixed by an assumed volume for each oxide, which the added thickness mostly repeats.", "note": "This is one small glass. Its step scatters from glass to glass by 0.6 to 1.2 V, depending on the layer, so only the mean of many is a prediction. A state's shares are as the DFT code divides it among the atoms, and another division would give other shares.", "zero_of_the_shifts": "The blank only adds HfO₂ to HfO₂, which should shift nothing, yet its vacuum step lies 0.26 ± 0.05 V from that of the stack with no layer, for an unknown cause. So the zero of these shifts is unsure by about that much, and those from the blank were mostly more negative than the measured ones.", "r2SCAN": {"vacuum_step_hafnia_less_silica_eV": -1.298, "slab_gap_eV": 0.643, "highest_filled_state_shares": {"Si": 0.0, "O": 0.33, "Hf": 0.03, "Tc": 0.64, "Mo": 0.0}, "lowest_empty_state_shares": {"Si": 0.0, "O": 0.48, "Hf": 0.03, "Tc": 0.43, "Mo": 0.06}, "threshold_shift_V": -1.104, "largest_force_left_eV_per_angstrom": 0.612, "dopants": {"Mo": {"effective_coordination_number": 4.06, "oxygen_bond_angstrom": 1.793, "share_of_its_oxygens_on_Si": 0.12, "share_of_its_oxygens_on_Hf": 0.54}, "Tc": {"effective_coordination_number": 4.06, "oxygen_bond_angstrom": 1.784, "share_of_its_oxygens_on_Si": 0.0, "share_of_its_oxygens_on_Hf": 0.67}}, "Si_O_Si_bridges": 46, "oxygens_on_one_Si": 4, "O_O_bonds": 1}, "structure_from_the_learned_potentials": {"cell_angstrom": [10.5, 10.5, 31.0], "elements": "Si O O O O O Si Si Si O O Si O O O O Si O Si O O Si Si O O O Si O O Si O O Si Si O Si O Si O O Si Si Si O O O O O Si O O O O O O O O O Si O O O Si O Si O Si O O O Si O Hf Hf Hf O O O O O O O O O O O O Hf Hf Hf O O Hf Hf Hf O Hf Hf O Hf Hf O O O O O Hf O O O Hf Hf O Hf O O O Hf O Hf O O O O O O O O Hf O O O O O O Hf Hf Hf O Hf O O O O O Tc O Mo O O O Mo O O O O O O O O O O O O O Mo Mo O O Mo O O Tc O O Mo O", "tags": "111000101110100101011000000101000111100011001001010100101011011010010101222211222112211111121122212121211122111121112212211112222212212122211122111111111111111111111111111111111", "positions_angstrom": [[9.527, 5.578, 11.248], [9.02, 5.207, 9.757], [4.117, 10.118, 9.58], [1.648, 9.165, 5.515], [3.771, 7.743, 5.137], [7.476, 1.032, 5.778], [2.826, 2.032, 12.065], [8.667, 5.42, 8.192], [7.314, 4.677, 13.448], [1.682, 0.889, 12.223], [5.663, 3.869, 10.856], [5.131, 8.196, 5.924], [10.06, 9.616, 12.173], [7.151, 5.95, 8.072], [3.136, 3.356, 7.081], [5.902, 6.64, 10.838], [9.757, 3.975, 6.169], [8.531, 4.815, 12.32], [4.71, 3.02, 7.053], [3.669, 2.07, 10.677], [1.986, 4.23, 9.358], [0.182, 9.459, 6.131], [2.316, 7.725, 5.834], [6.136, 0.165, 7.801], [9.752, 8.157, 5.794], [8.655, 4.036, 7.358], [6.038, 0.501, 6.241], [1.995, 9.211, 11.029], [9.465, 2.635, 5.364], [2.062, 4.619, 10.965], [4.958, 1.707, 6.115], [1.26, 6.576, 5.414], [10.224, 6.617, 5.979], [3.529, 8.984, 10.595], [4.011, 1.907, 13.187], [5.149, 2.497, 10.161], [2.763, 1.234, 18.047], [5.891, 5.716, 7.083], [1.317, 1.88, 8.382], [0.708, 3.971, 6.886], [5.728, 10.379, 9.331], [5.175, 5.31, 11.477], [0.189, 0.71, 8.541], [9.818, 6.382, 7.551], [7.371, 8.557, 12.232], [0.458, 9.828, 7.707], [9.933, 0.17, 5.416], [6.1, 1.176, 10.283], [9.016, 1.282, 6.132], [2.0, 3.404, 12.042], [6.062, 6.858, 5.909], [0.092, 0.404, 10.101], [9.345, 1.273, 7.752], [4.539, 5.926, 7.974], [3.496, 7.586, 9.782], [2.402, 7.455, 7.444], [9.403, 7.173, 11.5], [9.585, 5.311, 5.241], [0.828, 10.276, 11.401], [3.53, 5.331, 11.314], [4.741, 8.423, 7.495], [4.678, 8.78, 11.753], [8.978, 8.415, 12.416], [5.104, 2.772, 8.597], [6.14, 8.214, 11.22], [5.697, 9.625, 5.418], [1.774, 3.389, 7.951], [0.649, 5.36, 11.312], [5.662, 4.224, 6.483], [5.883, 5.336, 12.956], [3.788, 7.325, 8.251], [6.497, 9.052, 9.865], [4.276, 4.647, 25.423], [7.776, 9.899, 25.441], [6.026, 1.982, 24.326], [7.776, 0.867, 24.048], [2.729, 7.405, 22.169], [8.178, 7.651, 19.879], [6.028, 8.605, 25.81], [4.277, 3.394, 23.838], [7.78, 8.648, 23.855], [4.307, 10.383, 20.195], [6.839, 3.104, 20.012], [6.024, 5.794, 25.855], [6.023, 0.548, 25.862], [9.426, 10.047, 22.331], [6.011, 2.245, 22.196], [0.789, 9.032, 21.708], [4.461, 8.954, 21.775], [1.201, 10.31, 17.835], [7.12, 4.77, 17.581], [4.276, 0.866, 24.041], [9.72, 6.448, 20.265], [0.653, 3.475, 21.747], [4.276, 9.901, 25.438], [0.776, 0.868, 24.041], [0.776, 4.648, 25.428], [7.65, 3.704, 21.833], [4.278, 8.646, 23.854], [5.908, 1.072, 20.403], [7.775, 4.646, 25.426], [0.898, 2.416, 20.023], [2.526, 0.551, 25.859], [1.415, 10.11, 19.772], [4.214, 2.426, 20.321], [2.354, 2.242, 22.19], [2.528, 7.236, 24.335], [9.523, 3.355, 25.801], [9.452, 2.457, 22.215], [2.495, 4.796, 22.156], [4.388, 3.794, 21.8], [0.147, 3.584, 18.473], [9.529, 8.607, 25.811], [7.804, 8.815, 21.624], [9.684, 5.408, 18.436], [9.581, 7.481, 22.125], [7.777, 6.122, 24.043], [9.525, 1.985, 24.33], [2.805, 2.948, 15.565], [9.528, 7.238, 24.336], [2.528, 5.795, 25.856], [9.216, 4.812, 21.278], [8.683, 2.686, 18.439], [6.041, 7.681, 22.139], [2.545, 10.049, 22.006], [2.527, 3.355, 25.793], [0.772, 3.394, 23.844], [9.527, 0.55, 25.863], [2.526, 1.984, 24.324], [7.776, 3.395, 23.841], [7.36, 10.021, 19.637], [9.526, 5.795, 25.856], [0.778, 6.119, 24.042], [9.484, 1.389, 14.743], [0.776, 8.645, 23.854], [8.62, 5.727, 16.615], [0.776, 9.902, 25.437], [6.027, 7.237, 24.334], [6.025, 3.353, 25.795], [2.62, 1.072, 20.521], [6.022, 4.846, 21.914], [9.206, 8.155, 14.026], [4.278, 6.12, 24.037], [2.526, 8.607, 25.808], [6.318, 0.324, 13.837], [2.489, 6.107, 20.772], [8.052, 7.643, 17.14], [3.3, 2.813, 17.171], [7.858, 5.345, 14.815], [0.969, 4.993, 20.266], [9.784, 3.736, 16.392], [5.573, 1.776, 14.21], [4.246, 6.618, 17.494], [4.883, 3.561, 17.563], [0.659, 9.474, 15.982], [8.265, 0.007, 17.031], [5.696, 8.88, 17.891], [3.904, 7.838, 19.945], [3.784, 5.324, 20.011], [6.06, 1.431, 18.32], [9.635, 9.91, 20.88], [1.058, 7.439, 20.316], [4.917, 1.557, 15.786], [2.865, 9.003, 17.511], [0.16, 1.506, 17.409], [6.862, 3.035, 18.153], [0.28, 8.032, 14.992], [10.482, 6.597, 15.984], [7.385, 2.411, 16.268], [8.209, 9.176, 18.178], [1.574, 7.747, 13.959], [6.823, 3.111, 13.706], [4.211, 8.126, 18.207], [9.957, 9.18, 18.422], [6.177, 10.147, 21.87], [9.145, 1.979, 16.274], [2.046, 3.907, 17.897]]}, "structure_after_r2SCAN": {"cell_angstrom": [10.5, 10.5, 31.0], "elements": "Si O O O O O Si Si Si O O Si O O O O Si O Si O O Si Si O O O Si O O Si O O Si Si O Si O Si O O Si Si Si O O O O O Si O O O O O O O O O Si O O O Si O Si O Si O O O Si O Hf Hf Hf O O O O O O O O O O O O Hf Hf Hf O O Hf Hf Hf O Hf Hf O Hf Hf O O O O O Hf O O O Hf Hf O Hf O O O Hf O Hf O O O O O O O O Hf O O O O O O Hf Hf Hf O Hf O O O O O Tc O Mo O O O Mo O O O O O O O O O O O O O Mo Mo O O Mo O O Tc O O Mo O", "tags": "111000101110100101011000000101000111100011001001010100101011011010010101222211222112211111121122212121211122111121112212211112222212212122211122111111111111111111111111111111111", "positions_angstrom": [[9.54, 5.599, 11.23], [9.015, 5.186, 9.755], [4.102, 10.085, 9.58], [1.648, 9.165, 5.515], [3.771, 7.743, 5.137], [7.476, 1.032, 5.778], [2.78, 2.038, 12.023], [8.667, 5.42, 8.192], [7.346, 4.624, 13.452], [1.659, 0.882, 12.212], [5.638, 3.822, 10.882], [5.131, 8.196, 5.924], [10.05, 9.605, 12.192], [7.151, 5.95, 8.072], [3.136, 3.356, 7.081], [5.892, 6.6, 10.866], [9.757, 3.975, 6.169], [8.563, 4.884, 12.35], [4.71, 3.02, 7.053], [3.621, 2.06, 10.631], [1.986, 4.247, 9.342], [0.182, 9.459, 6.131], [2.316, 7.725, 5.834], [6.136, 0.165, 7.801], [9.752, 8.157, 5.794], [8.655, 4.036, 7.358], [6.038, 0.501, 6.241], [1.99, 9.192, 11.055], [9.465, 2.635, 5.364], [2.052, 4.628, 10.946], [4.958, 1.707, 6.115], [1.26, 6.576, 5.414], [10.224, 6.617, 5.979], [3.516, 8.955, 10.604], [3.941, 2.001, 13.158], [5.117, 2.473, 10.149], [2.724, 0.944, 18.269], [5.891, 5.716, 7.083], [1.317, 1.88, 8.382], [0.708, 3.971, 6.886], [5.712, 10.354, 9.327], [5.173, 5.269, 11.504], [0.189, 0.71, 8.541], [9.818, 6.382, 7.551], [7.382, 8.473, 12.224], [0.458, 9.828, 7.707], [9.933, 0.17, 5.416], [6.065, 1.156, 10.274], [9.016, 1.282, 6.132], [1.936, 3.397, 11.993], [6.062, 6.858, 5.909], [0.09, 0.378, 10.096], [9.345, 1.273, 7.752], [4.539, 5.926, 7.974], [3.481, 7.564, 9.782], [2.402, 7.455, 7.444], [9.434, 7.2, 11.422], [9.585, 5.311, 5.241], [0.812, 10.257, 11.405], [3.529, 5.304, 11.332], [4.741, 8.423, 7.495], [4.668, 8.738, 11.754], [8.991, 8.382, 12.406], [5.104, 2.772, 8.597], [6.133, 8.181, 11.227], [5.697, 9.625, 5.418], [1.774, 3.389, 7.951], [0.656, 5.388, 11.293], [5.662, 4.224, 6.483], [5.891, 5.259, 12.98], [3.788, 7.325, 8.251], [6.48, 9.028, 9.872], [4.205, 4.448, 25.483], [7.705, 9.7, 25.501], [5.955, 1.783, 24.386], [7.705, 0.668, 24.109], [2.58, 7.287, 22.181], [8.065, 7.444, 19.968], [5.957, 8.406, 25.87], [4.206, 3.194, 23.898], [7.709, 8.449, 23.916], [4.253, 10.192, 20.288], [6.958, 2.739, 20.029], [5.953, 5.595, 25.916], [5.952, 0.349, 25.922], [9.466, 9.818, 22.372], [5.916, 2.028, 22.237], [0.796, 8.783, 21.764], [4.416, 8.746, 21.841], [1.182, 9.948, 17.942], [7.039, 4.524, 17.733], [4.205, 0.667, 24.101], [9.601, 6.252, 20.344], [0.582, 3.236, 21.806], [4.204, 9.702, 25.498], [0.705, 0.668, 24.102], [0.705, 4.449, 25.488], [7.577, 3.46, 21.872], [4.207, 8.447, 23.915], [5.87, 0.859, 20.438], [7.704, 4.447, 25.487], [0.865, 2.198, 20.071], [2.455, 0.352, 25.919], [1.358, 9.851, 19.884], [4.152, 2.256, 20.333], [2.312, 2.051, 22.249], [2.457, 7.037, 24.395], [9.452, 3.156, 25.862], [9.389, 2.234, 22.281], [2.39, 4.577, 22.234], [4.285, 3.577, 21.854], [0.109, 3.467, 18.588], [9.458, 8.408, 25.872], [7.775, 8.595, 21.72], [9.593, 5.249, 18.475], [9.49, 7.231, 22.21], [7.706, 5.923, 24.103], [9.454, 1.786, 24.39], [2.934, 2.221, 15.773], [9.456, 7.039, 24.396], [2.457, 5.596, 25.916], [9.114, 4.594, 21.336], [8.793, 2.466, 18.477], [5.977, 7.476, 22.242], [2.504, 9.878, 22.099], [2.456, 3.156, 25.854], [0.7, 3.195, 23.904], [9.456, 0.351, 25.923], [2.455, 1.785, 24.385], [7.704, 3.196, 23.901], [7.334, 9.87, 19.629], [9.455, 5.596, 25.916], [0.707, 5.92, 24.102], [9.548, 1.22, 14.765], [0.705, 8.446, 23.914], [8.471, 5.577, 16.734], [0.705, 9.702, 25.497], [5.956, 7.038, 24.395], [5.954, 3.154, 25.855], [2.562, 0.854, 20.593], [5.936, 4.593, 21.874], [9.226, 8.043, 14.0], [4.206, 5.921, 24.098], [2.455, 8.408, 25.868], [6.327, 0.296, 13.101], [2.348, 5.847, 20.82], [7.908, 7.433, 17.208], [3.261, 2.507, 17.402], [7.806, 5.199, 14.886], [0.83, 4.721, 20.284], [9.938, 3.512, 16.43], [5.675, 1.666, 13.831], [4.504, 6.455, 17.498], [4.874, 3.232, 17.568], [0.71, 9.108, 16.053], [8.235, -0.218, 17.045], [5.717, 8.869, 17.811], [4.247, 7.654, 19.951], [3.66, 5.191, 20.01], [5.989, 1.197, 18.342], [9.554, 9.61, 20.923], [0.942, 7.203, 20.348], [5.416, 1.214, 15.444], [2.861, 8.683, 17.655], [0.189, 1.11, 17.387], [6.912, 2.731, 18.132], [0.24, 7.731, 15.02], [10.331, 6.323, 16.007], [7.512, 2.252, 16.386], [8.141, 9.002, 18.21], [1.53, 7.343, 14.014], [6.967, 3.033, 13.605], [4.351, 7.948, 18.226], [9.9, 8.922, 18.457], [6.163, 9.928, 21.891], [9.311, 1.805, 16.32], [1.987, 3.707, 17.866]]}, "run_times": ["melt and quench of 2 cells with the learned potential PET-MAD, 64 runs (177 atoms): 2,484 to 8,202 s each on 4 vCPUs (AMD EPYC, Intel Xeon).", "r²SCAN relaxation, 128 runs (177 atoms): 149 to 1,150 s each on 16 vCPUs (AMD EPYC, Intel Xeon).", "HSE06 single point, 4 runs (177 atoms): 838 to 1,922 s each on 16 vCPUs (AMD EPYC, Intel Xeon)."]}